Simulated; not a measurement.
{"formula": "MnP4O12", "space_group": "C2/c", "property": "refractive index and optical absorption", "method": {"name": "r²SCAN+U by independent particles, moved to HSE06's gap, without excitons, local fields, phonons or spin–orbit coupling", "program": "dft", "known_error": "We have no test on magnets, and in our tests on 54 other crystals with direct gaps over 1.2 eV, it missed the refractive index measured below the gap by 3% on average."}, "notes": ["The onsets share the error of HSE06's gap. In our tests on 44 magnetic insulators of 3d metals, HSE06 missed the measured gap, mostly an edge of absorption, by 0.7 eV on average, and was usually too wide.", "The remaining notes are on the crystal's structure and ground state.", "In our tests on oxides, the gap in r²SCAN with a U missed measured ones by 0.5 eV on average, and was about as often too wide as too narrow.", "r²SCAN+U can choose the wrong magnetic order, or give one to a crystal that really has none."], "caution": "Some of these results are doubtful; see the notes after them.", "values": {"refractive_index_at_long_wavelengths": 1.83, "electronic_permittivity": 3.35, "refractive_index_at_589_nm": 1.93, "refractive_index_at_589_nm_by_polarisation": {"at 54° from a": 1.85, "along b": 1.9, "at 28° from c": 2.03}, "birefringence_at_long_wavelengths": 0.124, "birefringence_at_589_nm": 0.181, "abbe_number": null, "onset_of_direct_absorption_at_1_per_μm_eV": 2.13, "onset_above_band_gap_eV": 0.15, "onset_of_direct_absorption_at_10_per_μm_eV": 3.78, "direct_absorption_at_589_nm_per_μm": 0.87, "efficiency_of_an_ideal_solar_cell_0.5_μm_thick_by_direct_absorption_percent": 14.3}, "structure": {"cell": {"a": 11.639, "b": 8.092, "c": 9.482, "beta": 116.45}, "sites": [["Mn", "4c", 0.25, 0.25, 0], ["P", "8f", 0.0031, 0.2424, 0.4695], ["P", "8f", 0.1863, 0.0069, 0.6976], ["O", "8f", 0.0253, 0.3922, 0.4035], ["O", "8f", 0.0647, 0.1003, 0.1654], ["O", "8f", 0.0726, 0.2315, 0.9328], ["O", "8f", 0.1387, 0.1536, 0.5765], ["O", "8f", 0.2192, 0.4035, 0.8342], ["O", "8f", 0.2412, 0.0715, 0.8631]], "relaxed_in": "r²SCAN+U (U = 1.7 eV on Mn)", "starting_structure": "a calculated one from the Alexandria database"}, "ground_state": {"method": "r²SCAN+U", "program": "dft", "energy_above_hull_meV_per_atom": 65, "magnetic_order": "antiferromagnetic"}, "notes_on_the_results": {"notes": ["Every transition is moved up by 1.16 eV, which makes the least direct gap 2.00 eV, as in HSE06. That is also its band gap, to within 0.02 eV.", "The transition across r²SCAN+U's least direct gap, at Γ, is forbidden or nearly so: its Kane energy 2|p|²/m is under 0.01 eV. No transition at that point up to 3.0 eV higher has a mean Kane energy of 1 eV.", "Some polarisation reaches 1 per μm at 2.03 eV, and at 2.73 eV all of them do, a spread of 0.70 eV. The first polarisation lies at 24° from a and the last along b, 90° apart. In between, the strongest absorption falls back to 0.64 per μm, at 2.28 eV.", "Up to 9 eV, the mean ε₂, smoothed by 0.1 eV, has peaks of 2.5 at 4.3 eV, 2.0 at 5.2 eV and 0.96 at 8.5 eV.", "Light of 589 nm lies above the direct gap, so the index there is the real part of a complex one, which we haven't tested and which can change fast with the wavelength. The mean index rises by 0.1190 from 656 to 486 nm, for an Abbe number of 7.8, which doesn't count, since the crystal absorbs at or near those wavelengths.", "Sunlight (AM1.5G) offers 15.0 mA/cm² above the band gap of 1.98 eV, of which a film 500 nm thick on a mirror, with no reflection at its front, absorbs 9.3. With only the radiative loss of a perfect absorber with that gap, a film's efficiency would be 14.3%. That is as uncertain as the absorption near the edge.", "The shift exceeds the gap that it corrects, so the strength of the absorption near the edge is uncertain. Where that absorption is strong, the index is uncertain too, even at long wavelengths. In a magnet one shift for all transitions is crude, and those within an ion's own shell, which colour many such crystals, are missing.", "The remaining notes are on the crystal's structure and ground state.", "The crystal's relaxation began in space group P-1 with 34 atoms in the primitive cell, and ended within 0.03 Å of the higher symmetry of space group C2/c.", "Another structure of this formula, one from the Materials Project in space group Pbcn, lies 33 meV per atom below the crystal."]}, "run_times": {"this_property": ["HSE06 single point with band energies (34 atoms, 3×3×3 k-mesh, bands at 8 k-points, spin-polarised): 2.5 min on 16 vCPUs (Intel Xeon).", "r²SCAN+U single point with independent-particle optics (34 atoms, 112 k-points, 208 bands, k·p interpolation between the k-points, spin-polarised): 2.0 min on 16 vCPUs (AMD EPYC).", "r²SCAN+U single point with independent-particle optics (34 atoms, 112 k-points, 1 k-point for the optics, 53 empty bands, spin-polarised): 3.0 min on 16 vCPUs (Intel Xeon).", "Together these used 2.0 vCPU-hours."]}}